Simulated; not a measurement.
{"formula": "C14H11KO4", "space_group": "C2/c", "property": "spin–orbit splittings at the band edges", "method": {"name": "r²SCAN with spin–orbit coupling", "program": "dft", "known_error": "In our tests on 11 semiconductors with no atom heavier than tellurium, r²SCAN's split-off energies were typically 5% under the measured ones (in Carrier and Wei, arXiv:cond-mat/0403409), while its gaps are usually too narrow, and its spin splittings have had only one test against measurement (Sakano et al., arXiv:1205.3005)."}, "notes": ["The bands, and so the gap, were made self-consistent with spin–orbit coupling, with no atom moved.", "The crystal has an inversion, which with time reversal keeps every level twofold, so no band's spins are split.", "Coordinates of k are in the reciprocal axes of the conventional cell.", "The remaining notes are on the crystal's structure and ground state.", "The gap in r²SCAN+rVV10 is typically 20 to 30% too narrow, by our tests."], "values": {"r²SCAN_gap_without_the_coupling_eV": 3.72, "r²SCAN_gap_with_the_coupling_eV": 3.72, "valence_top_at": "Γ", "conduction_bottom_at": "near k = (0.96, 0.49, 0)", "valence_spin_splitting_meV": 0, "valence_spin_splitting_coefficient_α_eV_Å": 0, "conduction_spin_splitting_meV": 0, "conduction_spin_splitting_coefficient_α_eV_Å": 0}, "structure": {"cell": {"a": 29.239, "b": 3.704, "c": 11.018, "beta": 96.48}, "sites": [["K", "4e", 0, 0.3243, 0.25], ["H", "4a", 0, 0, 0], ["H", "8f", 0.104, -0.0127, 0.2157], ["H", "8f", 0.1348, 0.4371, 0.8763], ["H", "8f", 0.1847, 0.0765, 0.3029], ["H", "8f", 0.2163, 0.4688, 0.464], ["H", "8f", 0.2411, 0.3464, 0.1772], ["C", "8f", 0.0667, 0.1448, 0.9835], ["C", "8f", 0.1147, 0.2063, 0.0401], ["C", "8f", 0.1285, 0.1076, 0.1609], ["C", "8f", 0.1464, 0.3594, 0.9696], ["C", "8f", 0.174, 0.158, 0.2095], ["C", "8f", 0.1917, 0.4108, 0.0187], ["C", "8f", 0.2056, 0.3086, 0.1387], ["O", "8f", 0.0379, 0.0268, 0.0556], ["O", "8f", 0.0557, 0.2024, 0.8729]], "relaxed_in": "r²SCAN+rVV10", "starting_structure": "a measured one from the Crystallography Open Database"}, "ground_state": {"method": "r²SCAN+rVV10", "program": "dft", "energy_above_hull_meV_per_atom": 145, "magnetic_order": "none"}, "notes_on_the_results": {"notes": ["Without the coupling, neither edge is a threefold level that lies clear of the other bands, so no split-off energy is given.", "The remaining notes are on the crystal's structure and ground state.", "Its volume ends 5% smaller than in the measured structure from which it began. The calculation leaves out thermal and zero-point expansion."]}, "run_times": {"this_property": ["r²SCAN single point, 2 runs (60 atoms): 10 s (24 k-points) and 17 s (80 k-points) on 16 vCPUs (AMD EPYC).", "r²SCAN single point with band energies, 2 runs (60 atoms, 24 k-points): 16 s (bands at 21 k-points) and 25 s (bands at 61 k-points) on 16 vCPUs (AMD EPYC).", "r²SCAN+SOC single point with band energies (60 atoms, 24 k-points, with a search for the band edges over many further k-points): 40 s on 16 vCPUs (AMD EPYC).", "Together these used 29 vCPU-minutes."]}}